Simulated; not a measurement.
{"material": "amorphous Zr₉₄Al₆ oxide", "family": "amorphous high-κ oxides", "design": {"base": "Zr", "second": "Al", "second_percent": 6, "third": null, "third_percent": 0, "fourth": null, "fourth_percent": 0, "nitrogen": 0}, "nominal_atomic_percent": {"Al": 2.02, "O": 66.33, "Zr": 31.65}, "method": "One cell of this glass, which learned potentials quenched from the melt and DFT then relaxed. One cell's values scatter about the glass's. Springs kept the hot anions from pairing. So fast a quench leaves more disorder than a real glass has, and the composition may really crystallise or unmix. VASP then calculated the cells in r²SCAN+rVV10 at one k-point, without spin. A cell counts as relaxed if no force is over 0.15 eV/Å. A learned potential proposes how the ions follow a strain or a field, and directions in which it slides are pinned. That can leave one cell's modulus a fifth too high. The moduli are Voigt's averages, an upper bound. Neighbours are counted within 1.32 times the cation's usual distance to its three nearest anions, and their means are over the cations. The mean bond length averages each kind of bond's median. The formation energy is from the elements' crystals and molecules, whose runs had their own cutoff and k-meshes, with no correction. The electrons' responses are plain r²SCAN's. The spectrum is of independent electrons on a finer mesh, with the empty bands raised by HSE06's shift. Tauc's line is fitted where α is 30,000 to 200,000 per cm, and no gap is given where it ends well below the cells' lowest transitions. The index is at 633 nm, from ε∞ in a finite field, with that spectrum's dispersion.", "check_against_measurements": {"summary": "Against measurements on dense films and bulk glasses of oxides and oxynitrides, this method's mean error, and its root-mean-square error in a change, were: density 1% low and 5% (45 cases); Young's modulus 18% low and 21% (29 cases); index 1% high and 3% (34 cases); dielectric constant κ 3% low and 37% (76 cases); Tauc gap 13% low and 23% (31 cases, and 1 with no value). Over amorphous materials of all sorts, they were 1% high and 2% for 50 bond lengths, and 1% high and 13% for 53 coordination numbers. No formation energy or thermal conductivity was compared.", "properties": {"density": {"bar": "met", "least_change_taken_as_resolved": "12%"}, "Young's modulus": {"bar": "missed, with an error in a change of 21% (23% among films), against a bar of 11% and 64% for predicting no change", "least_change_taken_as_resolved": "26%"}, "refractive index": {"bar": "missed, with an error in a change of 4.1% among films, against a bar of 3.5% and 19% for predicting no change", "least_change_taken_as_resolved": "7%"}, "dielectric constant κ": {"bar": "missed, with an error in a change of 37% (45% among films), against a bar of 15% and 90% for predicting no change", "least_change_taken_as_resolved": "57%"}, "Tauc gap": {"bar": "missed, with an error in a change of 23%, against a bar of 9% and 39% for predicting no change", "least_change_taken_as_resolved": "26%"}, "mean bond length": {"bar": "missed, with an error in a change of 2.7% among films, against a bar of 2% and 22% for predicting no change", "least_change_taken_as_resolved": "4%"}, "mean coordination number": {"bar": "missed, with an error in a change of 13% (15% among films), against a bar of 10% and 69% for predicting no change", "least_change_taken_as_resolved": "17%"}}}, "known_limit": "In the comparison with measurements, five of nine films with much La or Zr had a calculated κ of 1.6 to 1.8 times the measured one, though two of LaLuO₃ had a third too little. So a rise in κ that comes from adding either may not be real.", "atoms_in_the_cell": {"Al": 2, "O": 67, "Zr": 32}, "density_g_per_cm3": 5.397, "youngs_modulus_gpa": 143.776, "mean_coordination": 6.647, "mean_bond_length_angstrom": 2.126, "formation_energy_ev_per_atom": -3.654, "bulk_modulus_gpa": 141.908, "shear_modulus_gpa": 54.005, "failures": [], "structure_from_the_learned_potential": {"cubic_cell_side_angstrom": 10.765, "positions_angstrom": {"Al": [[0.574, 9.043, 2.368], [8.488, 7.075, 1.683]], "O": [[5.935, 0.355, 6.904], [9.284, 4.249, 9.025], [3.881, 1.481, 4.08], [9.863, 8.29, 1.727], [4.665, 7.194, 3.446], [6.686, 4.999, 9.278], [2.106, 3.338, 5.154], [9.271, 6.218, 3.098], [2.851, 0.709, 10.289], [10.089, 9.168, 10.042], [9.964, 3.425, 0.74], [7.826, 0.74, 1.999], [9.067, 2.134, 5.711], [7.394, 5.231, 6.684], [3.234, 0.938, 6.621], [7.375, 8.613, 1.475], [4.647, 7.75, 0.922], [3.707, 9.625, 3.157], [1.775, 2.86, 1.142], [1.414, 7.225, 2.606], [8.15, 7.635, 6.636], [4.136, 4.42, 3.87], [1.452, 5.818, 0.089], [4.686, 3.281, 6.334], [2.458, 6.884, 8.808], [0.784, 1.163, 5.624], [1.261, 9.358, 3.985], [7.184, 8.065, 4.227], [7.007, 6.077, 1.281], [3.206, 9.207, 5.722], [9.557, 4.795, 5.396], [3.708, 4.76, 1.393], [1.855, 1.133, 2.877], [0.92, 4.197, 3.106], [4.926, 7.388, 9.206], [1.334, 3.428, 9.418], [7.48, 10.544, 10.397], [5.289, 10.36, 1.209], [0.12, 9.52, 7.635], [3.545, 2.52, 8.519], [9.086, 1.571, 8.204], [4.059, 4.669, 9.716], [1.653, 9.65, 0.964], [6.792, 2.304, 4.287], [9.735, 2.418, 3.344], [7.59, 7.784, 9.357], [0.838, 1.089, 8.409], [5.484, 10.007, 9.047], [9.397, 5.97, 0.531], [2.271, 4.621, 7.332], [5.434, 1.77, 9.701], [0.025, 3.36, 7.094], [6.678, 5.259, 4.046], [10.46, 0.822, 0.041], [10.252, 10.659, 2.435], [2.794, 9.517, 8.533], [2.765, 6.768, 5.737], [4.198, 2.05, 1.455], [5.567, 8.173, 6.778], [7.84, 2.371, 10.321], [6.497, 3.589, 1.42], [8.216, 10.041, 7.644], [8.856, 10.344, 5.205], [10.399, 6.616, 8.08], [6.208, 10.427, 4.31], [4.793, 5.674, 7.248], [6.894, 2.697, 7.601]], "Zr": [[9.387, 8.278, 8.313], [3.284, 0.091, 1.543], [5.292, 3.818, 8.236], [2.806, 7.9, 4.038], [1.071, 10.179, 9.584], [6.045, 8.728, 10.459], [9.984, 0.4, 6.779], [2.886, 3.132, 2.965], [3.209, 3.003, 10.562], [10.753, 3.315, 4.885], [7.174, 0.854, 8.656], [1.902, 2.555, 7.24], [8.646, 3.7, 7.102], [3.559, 4.893, 5.761], [7.065, 9.373, 5.936], [5.558, 5.245, 2.442], [1.026, 5.442, 8.771], [8.292, 1.09, 3.957], [5.363, 1.619, 5.398], [9.01, 10.019, 0.918], [6.371, 1.614, 0.85], [10.256, 2.536, 9.611], [2.413, 0.139, 4.825], [4.008, 0.431, 8.506], [3.524, 6.408, 10.603], [6.574, 6.681, 7.898], [5.743, 8.884, 2.924], [0.11, 1.827, 1.824], [0.255, 5.677, 1.807], [8.124, 6.231, 4.844], [7.974, 4.468, 0.064], [3.605, 7.922, 7.383]]}}, "structure_relaxed_by_dft": {"cubic_cell_side_angstrom": 10.756, "positions_angstrom": {"Al": [[0.579, 9.02, 2.357], [8.47, 7.074, 1.685]], "O": [[5.913, 0.367, 6.916], [9.287, 4.249, 9.024], [3.857, 1.472, 4.064], [9.864, 8.267, 1.699], [4.657, 7.179, 3.461], [6.674, 4.998, 9.285], [2.106, 3.339, 5.137], [9.25, 6.23, 3.106], [2.85, 0.713, 10.276], [10.095, 9.17, 10.022], [9.955, 3.421, 0.743], [7.849, 0.76, 1.994], [9.056, 2.139, 5.709], [7.377, 5.232, 6.703], [3.24, 0.926, 6.584], [7.378, 8.612, 1.492], [4.629, 7.802, 0.948], [3.696, 9.617, 3.167], [1.776, 2.869, 1.138], [1.413, 7.211, 2.591], [8.144, 7.638, 6.636], [4.149, 4.374, 3.854], [1.444, 5.809, 0.084], [4.68, 3.276, 6.327], [2.458, 6.875, 8.803], [0.777, 1.173, 5.601], [1.246, 9.333, 3.984], [7.152, 8.068, 4.239], [6.984, 6.089, 1.282], [3.191, 9.181, 5.718], [9.537, 4.792, 5.402], [3.726, 4.832, 1.392], [1.853, 1.112, 2.844], [0.905, 4.187, 3.091], [4.933, 7.371, 9.225], [1.353, 3.411, 9.407], [7.466, 10.545, 10.405], [5.299, 10.375, 1.221], [0.123, 9.507, 7.603], [3.547, 2.503, 8.487], [9.083, 1.578, 8.195], [4.046, 4.655, 9.699], [1.668, 9.622, 0.958], [6.762, 2.317, 4.278], [9.731, 2.398, 3.346], [7.595, 7.785, 9.36], [0.843, 1.088, 8.383], [5.484, 9.999, 9.05], [9.374, 5.96, 0.53], [2.293, 4.606, 7.32], [5.413, 1.778, 9.706], [0.03, 3.371, 7.095], [6.681, 5.254, 4.068], [10.467, 0.828, 0.029], [10.265, 10.631, 2.412], [2.794, 9.514, 8.52], [2.741, 6.746, 5.731], [4.195, 2.053, 1.46], [5.564, 8.19, 6.801], [7.833, 2.365, 10.309], [6.504, 3.584, 1.431], [8.211, 10.041, 7.65], [8.841, 10.34, 5.201], [10.39, 6.598, 8.065], [6.192, 10.439, 4.323], [4.782, 5.69, 7.234], [6.892, 2.701, 7.608]], "Zr": [[9.389, 8.267, 8.297], [3.29, 0.078, 1.534], [5.283, 3.824, 8.224], [2.789, 7.875, 4.035], [1.087, 10.173, 9.573], [6.044, 8.724, 10.464], [9.975, 0.4, 6.771], [2.866, 3.109, 2.962], [3.214, 2.975, 10.536], [10.739, 3.32, 4.876], [7.17, 0.858, 8.662], [1.905, 2.545, 7.215], [8.64, 3.7, 7.102], [3.567, 4.887, 5.737], [7.048, 9.378, 5.943], [5.569, 5.205, 2.455], [1.036, 5.421, 8.753], [8.264, 1.102, 3.963], [5.337, 1.607, 5.382], [9.013, 10.004, 0.91], [6.369, 1.607, 0.854], [10.257, 2.533, 9.591], [2.398, 0.119, 4.808], [4.019, 0.424, 8.472], [3.529, 6.401, 10.624], [6.566, 6.687, 7.913], [5.724, 8.867, 2.925], [0.107, 1.829, 1.814], [0.248, 5.672, 1.786], [8.121, 6.239, 4.857], [7.965, 4.465, 0.062], [3.594, 7.89, 7.374]]}}, "run_times": ["melt and quench on the learned potential PET-MAD-S 1.6 (with VASP's single points, to correct its pressure), 6 runs (101 atoms): 6,839 to 9,248 s each on 4 vCPUs (AMD EPYC).", "r²SCAN+rVV10 relaxation in VASP, 6 runs (101 atoms): 237 to 655 s each on 16 vCPUs (AMD EPYC, Intel Xeon).", "r²SCAN response to a field in VASP, 4 runs (101 atoms): 1,654 to 2,679 s each on 16 vCPUs (AMD EPYC).", "r²SCAN+rVV10 force constants in VASP, 4 runs (101 atoms): 460 to 830 s each on 16 vCPUs (AMD EPYC, Intel Xeon).", "r²SCAN+rVV10 elastic constants in VASP, 6 runs (101 atoms): 687 to 1,249 s each on 16 vCPUs (AMD EPYC, Intel Xeon).", "HSE06 levels in VASP, 4 runs (101 atoms): 186 to 289 s each on 16 vCPUs (AMD EPYC, Intel Xeon).", "r²SCAN optical spectrum in VASP, 4 runs (101 atoms): 862 to 1,327 s each on 16 vCPUs (AMD EPYC)."]}